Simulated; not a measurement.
{"formula": "Rb2PbSnSb2", "space_group": "P3m1", "property": "refractive index and optical absorption", "method": {"name": "r²SCAN+rVV10 by independent particles, moved to HSE06's gap, without excitons, local fields, phonons or spin–orbit coupling", "program": "dft", "known_error": "In our test on PbTe, whose gap spin–orbit coupling nearly closes, this method falsely made it a solar cell of 28% efficiency."}, "notes": ["The onsets share the error of HSE06's gap. In our tests on 56 compounds of Tl, Pb or Bi, HSE06 without spin–orbit coupling missed the measured gap by 0.5 eV on average, and was usually too wide.", "Coordinates of k are in the reciprocal axes of the conventional cell.", "The remaining notes are on the crystal's structure and ground state.", "The ground state's two gaps alone don't show whether spin–orbit coupling has inverted the bands.", "Without spin–orbit coupling, the gap in r²SCAN+rVV10 of a compound of Pb, Bi or Po can be far wider than the real one, as it is in PbTe and Bi₂Te₃.", "With spin–orbit coupling a gap in r²SCAN+rVV10 is usually too narrow, unless the bands are inverted, so it needn't be nearer the real one than the gap without."], "caution": "Some of these results are doubtful; see the notes after them.", "values": {"refractive_index_at_long_wavelengths": 3.37, "electronic_permittivity": 11.4, "refractive_index_at_589_nm": 3.84, "refractive_index_at_589_nm_by_polarisation": {"across c": 4.24, "along c": 2.87}, "birefringence_at_long_wavelengths": 0.491, "birefringence_at_589_nm": 1.369, "abbe_number": null, "onset_of_direct_absorption_at_1_per_μm_eV": 0.67, "onset_above_band_gap_eV": 0.13, "onset_of_direct_absorption_at_10_per_μm_eV": 1.69, "direct_absorption_at_589_nm_per_μm": 32, "efficiency_of_an_ideal_solar_cell_0.5_μm_thick_by_direct_absorption_percent": 15.0}, "structure": {"cell": {"a": 4.487, "c": 13.391}, "sites": [["Rb", "1a", 0, 0, 0], ["Rb", "1b", "1/3", "2/3", 0.4993], ["Pb", "1c", "2/3", "1/3", 0.7028], ["Sn", "1c", "2/3", "1/3", 0.2067], ["Sb", "1a", 0, 0, 0.3102], ["Sb", "1b", "1/3", "2/3", 0.8119]], "relaxed_in": "r²SCAN+rVV10", "starting_structure": "a calculated one from the Open Quantum Materials Database"}, "ground_state": {"method": "r²SCAN+rVV10", "program": "dft", "energy_above_hull_meV_per_atom": 5, "magnetic_order": "none"}, "notes_on_the_results": {"notes": ["Spin–orbit coupling takes much of HSE06's least direct gap, so this spectrum, which lacks it, may be far from the real one.", "Every transition is moved up by 0.11 eV, which makes the least direct gap 0.67 eV, as in HSE06. The band gap in HSE06 is 0.55 eV, and without phonons nothing is absorbed between the two.", "The transition across r²SCAN+rVV10's least direct gap, at a point near k = (0.03, 0, 0), is allowed: its Kane energy 2|p|²/m is 2.05 eV, as a mean over polarisations (1.3 across c and 3.6 along c).", "The polarisations' onsets lie close together: their spread, from where one reaches 1 per μm to where all do, is 0.02 eV.", "Up to 8 eV, the mean ε₂, smoothed by 0.1 eV, has peaks of 18 at 3.3 eV and 2.5 at 6.7 eV.", "Light of 589 nm lies above the direct gap, so the index there is the real part of a complex one, which we haven't tested and which can change fast with the wavelength. The mean index doesn't rise from 656 nm to 486, where it is 4.19 and 3.69, so it has no Abbe number.", "Sunlight (AM1.5G) offers 65.1 mA/cm² above the band gap of 0.55 eV, of which a film 500 nm thick on a mirror, with no reflection at its front, absorbs 58.1 by direct transitions. With only the radiative loss of a perfect absorber with that gap, a film's efficiency would be 15.0%.", "Spin–orbit coupling, which is left out, narrows the least direct gap by 0.32 eV, and may move the onsets by as much. A solar cell's efficiency could be far from this one.", "Spin–orbit coupling may invert these bands, which would make this spectrum's edge false."]}, "run_times": {"this_property": ["HSE06 single point with band energies (6 atoms, 72 k-points, bands at 3 k-points): 27 s on 16 vCPUs (AMD EPYC).", "r²SCAN+rVV10 single point with independent-particle optics (6 atoms, 192 k-points, 78 bands, k·p interpolation between the k-points): 44 s on 4 vCPUs (Intel Xeon).", "r²SCAN+rVV10 single point with independent-particle optics (6 atoms, 192 k-points, 1 k-point for the optics, 12 empty bands): 20 s on 4 vCPUs (AMD EPYC).", "Together these used 11 vCPU-minutes."]}}